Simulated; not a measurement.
{"material": "amorphous ZnSnO₃", "defect": "interstitial O", "method": "These results are calculated by density functional theory, in the hybrid HSE06 unless a key names another functional. The film is modelled by 6 periodic cells, with no surface, which were chosen from 8 for a low energy and a wide gap. First the learned potential PET-MAD-S 1.6 quenched them from the melt at about 60 K/ps, with springs to keep hot anions from pairing. r²SCAN then aged each by keeping whichever of over 100 local disturbances lowered it, and r²SCAN+rVV10 relaxed it to zero stress. Plain r²SCAN then relaxed its atoms once more. Each site is a random hollow of a cell. The film only relaxes about the defect, and isn't melted or annealed with it. The search can move the defect by a bond or more, and to another place at each charge. Our plane-wave PAW DFT code relaxed each charge at fixed volume and spin, first in r²SCAN (500 eV) from distorted starts and from the neighbouring charges' structures, and then in HSE06 (450 eV) from the best of those, at the k-point (¼, ¼, ¼), with Γ too for the band edges. Spin–orbit coupling and zero-point motion are left out. Charged cells have Kumagai and Oba's correction, and vertical levels that of Gake et al., both in our own code, with the film's dielectric constants from perturbation theory in r²SCAN, at Γ in one to three of its cells.", "known_error": "In our tests, mostly on vacancies, H and main-group guests in oxides and nitrides, a site's thermodynamic level in HSE06 moved by 0.05 eV in VASP at the same structures (root mean square), by 0.2 in a cell four times as large, and by 0.2 with 60% more starts, which moved a mean of six sites by 0.1. Most hardly moved, and a few by 1 eV or more. Those starts moved HSE06's vertical levels by 0.4 eV, and formation energies in both HSE06 and r²SCAN by 0.2, apart from two sites in Si₃N₄. Where we compared them, HSE06's gaps of such cells lay from about 1.5 eV under measured ones (SiO₂ and AlN) to about 1 over (Nb₂O₅), so whether a level near an edge is in a real film's gap isn't settled.", "check_against_measurements": "In HSE06, eleven vertical levels in amorphous oxides were 0.9 eV from measured absorption, photoemission and detrapping energies (root mean square), which misses our bar of 0.6, though an absorption also has the attraction that these leave out. The error in a change was 1.2 eV, against 2.1 for predicting none. HSE06's thermodynamic levels in two silicate glasses failed against redox potentials in melts: under 80% of pairs were in order, and changes were worse than predicting none. A melt compensates each charge and these cells don't, and the errors follow the defect's charge, by about 1 eV for each unit.", "definitions": "A level is the Fermi level at which two relaxed charges are equal in energy, whatever barrier lies between them. A vertical level keeps the atoms of its first charge, and has no attraction between electron and hole. Each method's edges are its own highest filled and lowest empty levels of the same cell with nothing added. They can be tail states, and they and the film's own traps can lie on the miscoordinated atoms that a fast quench leaves. U is the level at which a charge gains an electron less that at which it loses one. It is given only at sites where every carrier is on or beside the defect, so its mean needn't be the difference of the mean levels. A carrier counts as spread if under about half of it lies in a sphere of 15 atoms' volume. So small a cell can't hold a shallow, hydrogen-like state. A state with no unpaired electron is spin-restricted. Each method has its own state of each charge, which is the lowest that it found, except that one with a spread carrier has to be 0.7 eV lower to count, and one with a carrier trapped elsewhere 0.5 eV. Charges that weren't tried can be lower, as the film itself can trap further carriers. A bond is any contact within 0.45 Å of the covalent radii's sum that no third atom bridges at over 80°. Formation energies have the Fermi level at the method's own valence edge, and exchange atoms with O₂ molecules. They leave out what the glass itself gained, where undoing the defect shows a gain. An atom's spin or share is that in its Voronoi cell.", "charges_tried": ["+1", "0", "−1", "−2"], "site": "1 of 6", "place_angstrom": [0.91, 5.44, 2.15], "the_host_cells_atoms_by_number_of_bonds_in_r2scan": {"O": {"2": 1, "3": 37, "4": 25}, "Sn": {"4": 1, "5": 3, "6": 17}, "Zn": {"4": 13, "5": 8}}, "structure_before_relaxing_made_from_the_r2scan_host": {"lattice_angstrom": [[10.799, 0.252, 0.291], [0.252, 10.941, -0.074], [0.291, -0.074, 10.643]], "positions_angstrom": {"O1": [6.51, 0.92, 1.59], "O2": [8.51, 8.46, 8.79], "O3": [3.35, 7.03, 10.05], "O4": [1.83, 7.25, 5.17], "O5": [8.7, 5.5, 8.69], "O6": [9.95, 6.02, 1.6], "O7": [6.91, 10.3, 9.82], "O8": [4.83, 1.74, 10.33], "O9": [7.88, 2.51, 9.58], "O10": [3.38, 1.54, 7.78], "O11": [5.25, 3.6, 7.55], "O12": [9.6, 1.03, 5.96], "O13": [0.93, 9.76, 4.57], "O14": [3.6, 4.59, 0.73], "O15": [1.62, 7.01, 1.68], "O16": [9.94, 3.93, 10.55], "O17": [7.92, 3.6, 6.75], "O18": [5.85, 6.64, 6.92], "O19": [7.98, 9.49, 5.99], "O20": [0.37, 5.46, 3.86], "O21": [3.72, 10.07, 10.21], "O22": [7.04, 3.66, 1.33], "O23": [10.04, 3.41, 4.67], "O24": [1.67, 1.72, 10.28], "O25": [6.2, 4.75, 9.78], "O26": [8.6, 6.66, 6.14], "O27": [9.25, 11.02, 8.39], "O28": [8.6, 8.75, 1.28], "O29": [1.96, 3.29, 6.01], "O30": [10.8, 5.48, 7.01], "O31": [9.49, 2.58, 2.19], "O32": [4.8, 1.53, 5.27], "O33": [3.15, 5.47, 6.84], "O34": [3.21, 10.28, 5.42], "O35": [1.3, 3.38, 1.96], "O36": [5.71, 9.14, 1.21], "O37": [1.4, 10.39, 7.95], "O38": [10.59, 8.8, 6.87], "O39": [5.91, 4.59, 4.98], "O40": [3.18, 5.03, 4.1], "O41": [9.2, 10.91, 3.46], "O42": [5.79, 10.15, 3.89], "O43": [6.98, 7.64, 3.64], "O44": [5.98, 7.48, 9.57], "O45": [0.38, 8.91, 0.02], "O46": [1.98, 4.32, 9.0], "O47": [11.11, 6.68, 9.24], "O48": [5.64, 9.64, 7.41], "O49": [2.97, 8.11, 7.64], "O50": [1.06, 10.74, 1.96], "O51": [4.67, 7.82, 4.86], "O52": [1.94, 1.51, 4.16], "O53": [9.42, 0.45, 0.53], "O54": [4.78, 3.0, 2.86], "O55": [8.41, 5.19, 3.49], "O56": [4.76, 6.61, 2.02], "O57": [3.22, 8.94, 2.57], "O58": [7.09, 2.25, 4.18], "O59": [9.94, 8.42, 3.5], "O60": [6.85, 1.24, 7.35], "O61": [3.83, 0.55, 2.27], "O62": [10.58, 2.77, 7.88], "O63": [7.37, 6.58, 0.84], "Sn64": [2.48, 10.59, 3.38], "Sn65": [10.82, 4.52, 8.84], "Sn66": [9.68, 7.17, 7.73], "Sn67": [8.8, 1.93, 7.72], "Sn68": [8.12, 4.8, 10.51], "Sn69": [9.74, 9.96, 5.19], "Sn70": [7.51, 10.16, 7.87], "Sn71": [2.51, 0.41, 9.1], "Sn72": [6.2, 2.79, 5.97], "Sn73": [8.1, 1.92, 0.8], "Sn74": [10.1, 9.98, 1.9], "Sn75": [10.3, 4.42, 2.87], "Sn76": [1.59, 5.22, 5.44], "Sn77": [5.09, 10.94, 0.46], "Sn78": [5.5, 1.13, 3.38], "Sn79": [1.82, 8.97, 6.3], "Sn80": [7.45, 8.41, 10.55], "Sn81": [4.7, 6.2, 0.04], "Sn82": [5.17, 8.38, 2.98], "Sn83": [8.53, 7.08, 2.59], "Sn84": [4.56, 5.96, 5.49], "Zn85": [5.11, 9.93, 5.66], "Zn86": [2.45, 8.61, 0.64], "Zn87": [6.69, 4.13, 3.25], "Zn88": [0.41, 2.14, 5.58], "Zn89": [4.82, 8.05, 8.12], "Zn90": [9.0, 1.83, 4.1], "Zn91": [2.35, 6.45, 8.49], "Zn92": [0.93, 7.38, 3.45], "Zn93": [10.67, 10.22, 9.44], "Zn94": [3.22, 3.55, 7.62], "Zn95": [0.45, 1.55, 1.29], "Zn96": [11.11, 7.16, 0.51], "Zn97": [2.97, 1.35, 5.91], "Zn98": [5.0, 3.22, 0.96], "Zn99": [6.78, 5.19, 7.82], "Zn100": [5.9, 2.32, 8.89], "Zn101": [7.08, 7.7, 5.61], "Zn102": [2.95, 5.79, 2.3], "Zn103": [2.87, 3.06, 3.32], "Zn104": [9.0, 4.88, 5.54], "Zn105": [2.08, 3.57, 0.09], "O106": [0.91, 5.44, 2.15]}}, "gap_in_hse06_ev": 2.4, "gap_in_r2scan_ev": 1.2, "levels": [{"charges": "+1/0", "above_valence_edge_in_hse06_ev": 0.94, "below_conduction_edge_in_hse06_ev": 1.47, "above_valence_edge_in_r2scan_ev": -0.02}, {"charges": "0/−1", "above_valence_edge_in_hse06_ev": 2.09, "below_conduction_edge_in_hse06_ev": 0.32, "above_valence_edge_in_r2scan_ev": 0.89}, {"charges": "−1/−2", "above_valence_edge_in_hse06_ev": 1.37, "below_conduction_edge_in_hse06_ev": 1.03, "above_valence_edge_in_r2scan_ev": 0.56}, {"charges": "0/−2", "above_valence_edge_in_hse06_ev": 1.73, "below_conduction_edge_in_hse06_ev": 0.67, "above_valence_edge_in_r2scan_ev": 0.72}], "vertical_levels": [{"from_charge": "+1", "to_charge": "0", "above_valence_edge_in_hse06_ev": 3.35, "below_conduction_edge_in_hse06_ev": -0.95, "notes_on_hse06": ["Here it lies within the conduction band."]}, {"from_charge": "0", "to_charge": "+1", "above_valence_edge_in_hse06_ev": -0.3, "below_conduction_edge_in_hse06_ev": 2.71, "notes_on_hse06": ["Here it lies within the valence band."]}, {"from_charge": "−1", "to_charge": "−2", "above_valence_edge_in_hse06_ev": 3.03, "below_conduction_edge_in_hse06_ev": -0.62, "notes_on_hse06": ["Here it lies within the conduction band."]}, {"from_charge": "−2", "to_charge": "−1", "above_valence_edge_in_hse06_ev": 0.18, "below_conduction_edge_in_hse06_ev": 2.22}], "u_by_charge_in_hse06_ev": {"0": 1.15, "−1": -0.71}, "states_in_hse06": [{"charge": "+1", "unpaired_electrons": 1, "carriers": "on or beside the defect", "lowest_of_the_charges_tried_at_fermi_levels": "below 0.94 eV", "formation_energy_in_hse06_ev": 0.15, "formation_energy_in_r2scan_ev": 0.87, "correction_included_in_hse06_ev": 0.18, "bonds_of_the_added_O": "O at 1.31, Zn at 2.07 Å", "O_atoms_that_moved_over_1.2_angstrom_and_may_have_moved_the_defect": 1, "new_bonds_between_anions": ["O15–O106 at 1.31 Å"], "atoms_with_most_spin": [{"atom": "O106", "spin": 0.59}, {"atom": "O15", "spin": 0.32, "from_the_added_atom_angstrom": 1.3, "bonds": "O at 1.31, Zn at 2.00, Zn at 2.15 Å"}], "other_minima": [{"uncorrected_energy_over_this_in_hse06_ev": 0.28, "unpaired_electrons": 1}], "unpaired_electrons_tried_in_either_method": [1, 3], "starts": {"HSE06": 2, "r²SCAN": 26}, "largest_force_ev_per_angstrom": 0.026, "relaxed_positions_of_atoms_that_moved_over_0.15_angstrom": {"O15": [1.88, 6.61, 1.87], "O28": [8.7, 8.69, 1.18], "O40": [3.23, 4.91, 4.24], "O45": [0.48, 8.89, 0.15], "Zn85": [5.12, 10.11, 5.68], "Zn86": [2.49, 8.74, 0.51], "Zn92": [0.81, 7.33, 3.59], "Zn96": [10.61, 7.32, 0.32], "Zn102": [3.42, 5.48, 2.47], "Zn105": [2.01, 3.73, 0.14], "O106": [1.44, 6.02, 0.79]}}, {"charge": "0", "unpaired_electrons": 0, "carriers": "on or beside the defect", "lowest_of_the_charges_tried_at_fermi_levels": "above 0.94 eV and below 1.73 eV", "formation_energy_in_hse06_ev": 1.09, "formation_energy_in_r2scan_ev": 0.84, "bonds_of_the_added_O": "O at 1.46, Zn at 2.00, Zn at 2.06 Å", "O_atoms_that_moved_over_1.2_angstrom_and_may_have_moved_the_defect": 2, "new_bonds_between_anions": ["O3–O106 at 1.46 Å"], "other_minima": [{"uncorrected_energy_over_this_in_hse06_ev": 0.12, "unpaired_electrons": 0}, {"uncorrected_energy_over_this_in_hse06_ev": 0.34, "unpaired_electrons": 0}, {"uncorrected_energy_over_this_in_hse06_ev": 0.63, "unpaired_electrons": 0}, {"uncorrected_energy_over_this_in_hse06_ev": 1.31, "unpaired_electrons": 2}], "unpaired_electrons_tried_in_either_method": [0, 2], "starts": {"HSE06": 5, "r²SCAN": 30}, "largest_force_ev_per_angstrom": 0.011, "relaxed_positions_of_atoms_that_moved_over_0.15_angstrom": {"O2": [8.36, 8.37, 8.79], "O3": [3.09, 6.83, 10.42], "O4": [1.7, 7.25, 5.25], "O14": [3.79, 4.47, 0.66], "O15": [0.59, 8.22, 1.89], "O20": [0.61, 5.48, 3.67], "O24": [1.69, 1.84, 10.18], "O25": [6.3, 4.82, 9.68], "O26": [8.49, 6.53, 6.33], "O37": [1.55, 10.53, 7.72], "O38": [10.63, 8.85, 7.13], "O41": [9.35, 10.84, 3.34], "O43": [6.81, 7.47, 3.64], "O44": [5.71, 7.57, 9.68], "O45": [0.36, 9.08, -0.4], "O50": [1.17, 10.85, 1.79], "O51": [4.51, 7.79, 4.84], "O59": [9.5, 8.14, 4.15], "Sn74": [10.21, 10.03, 1.67], "Sn81": [4.81, 6.12, 0.13], "Zn86": [2.18, 8.98, 0.69], "Zn92": [0.65, 7.5, 3.64], "Zn93": [10.74, 10.07, 8.96], "Zn95": [0.4, 1.63, 1.14], "Zn96": [10.9, 7.34, 0.51], "Zn98": [5.02, 3.06, 1.04], "Zn105": [2.07, 3.74, 0.06], "O106": [1.89, 6.17, 0.65]}}, {"charge": "−1", "unpaired_electrons": 1, "carriers": "on or beside the defect", "formation_energy_in_hse06_ev": 3.17, "formation_energy_in_r2scan_ev": 1.74, "correction_included_in_hse06_ev": 0.03, "bonds_of_the_added_O": "Zn at 2.02, Zn at 2.02, Zn at 2.05, Sn at 2.18 Å", "O_atoms_that_moved_over_1.2_angstrom_and_may_have_moved_the_defect": 1, "atoms_with_most_spin": [{"atom": "O35", "spin": 0.77, "from_the_added_atom_angstrom": 2.3, "bonds": "Zn at 2.10, Zn at 2.19, Sn at 2.21 Å"}, {"atom": "O106", "spin": 0.17}], "unpaired_electrons_tried_in_either_method": [1], "starts": {"HSE06": 2, "r²SCAN": 25}, "largest_force_ev_per_angstrom": 0.022, "relaxed_positions_of_atoms_that_moved_over_0.15_angstrom": {"O3": [3.1, 6.87, 10.32], "O5": [8.81, 5.52, 8.81], "O6": [9.56, 5.93, 1.44], "O9": [7.76, 2.38, 9.49], "O10": [3.28, 1.46, 7.97], "O12": [9.48, 1.03, 5.84], "O13": [0.83, 9.63, 4.55], "O14": [3.78, 4.49, 0.6], "O15": [0.67, 8.08, 1.53], "O16": [9.81, 3.76, 10.47], "O20": [0.44, 5.6, 3.79], "O25": [6.37, 4.96, 9.79], "O26": [8.56, 6.57, 6.35], "O28": [8.75, 8.77, 1.18], "O29": [2.0, 3.36, 5.84], "O31": [9.52, 2.72, 2.2], "O32": [4.63, 1.66, 5.23], "O34": [3.25, 10.06, 5.3], "O35": [1.41, 3.01, 2.59], "O37": [1.54, 10.63, 7.47], "O38": [10.75, 8.73, 7.3], "O41": [9.36, 10.9, 3.18], "O44": [5.76, 7.66, 9.69], "O45": [0.82, 9.78, -0.59], "O47": [11.12, 6.61, 9.39], "O52": [1.91, 1.31, 4.43], "O53": [9.4, 0.63, 0.47], "O56": [4.55, 6.6, 2.01], "O59": [9.6, 8.22, 3.94], "O63": [7.17, 6.77, 0.93], "Sn68": [8.24, 5.05, 10.7], "Sn69": [9.62, 10.04, 4.95], "Sn71": [2.24, 0.28, 9.23], "Sn73": [8.14, 2.06, 0.71], "Sn74": [10.33, 10.05, 1.51], "Zn85": [5.14, 9.69, 5.58], "Zn86": [2.4, 8.75, 0.5], "Zn92": [0.76, 7.58, 3.49], "Zn93": [10.75, 10.1, 8.8], "Zn96": [11.26, 6.75, 0.67], "Zn97": [2.97, 0.93, 6.18], "Zn101": [7.22, 7.66, 5.58], "Zn102": [2.94, 5.36, 2.25], "Zn103": [3.09, 2.95, 3.99], "Zn105": [2.16, 3.62, -0.03], "O106": [1.22, 4.87, 1.3]}}, {"charge": "−2", "unpaired_electrons": 0, "lowest_of_the_charges_tried_at_fermi_levels": "above 1.73 eV", "formation_energy_in_hse06_ev": 4.55, "formation_energy_in_r2scan_ev": 2.29, "correction_included_in_hse06_ev": 0.22, "bonds_of_the_added_O": "Zn at 1.92, Zn at 1.96, Zn at 2.04, Sn at 2.21 Å", "O_atoms_that_moved_over_1.2_angstrom_and_may_have_moved_the_defect": 1, "unpaired_electrons_tried_in_either_method": [0], "starts": {"HSE06": 2, "r²SCAN": 13}, "largest_force_ev_per_angstrom": 0.014, "relaxed_positions_of_atoms_that_moved_over_0.15_angstrom": {"O3": [3.24, 6.95, 10.26], "O5": [8.83, 5.55, 8.86], "O6": [9.5, 5.91, 1.44], "O10": [3.2, 1.48, 7.96], "O13": [0.83, 9.62, 4.55], "O14": [3.78, 4.51, 0.6], "O15": [0.63, 8.12, 1.56], "O16": [9.88, 3.79, 10.49], "O25": [6.39, 4.87, 9.73], "O26": [8.5, 6.53, 6.43], "O28": [8.73, 8.73, 1.21], "O29": [1.99, 3.37, 5.82], "O34": [3.26, 10.03, 5.31], "O35": [1.39, 3.04, 2.43], "O37": [1.51, 10.61, 7.49], "O38": [10.71, 8.76, 7.24], "O41": [9.34, 10.89, 3.22], "O43": [6.83, 7.55, 3.66], "O44": [5.87, 7.59, 9.62], "O45": [0.81, 9.79, -0.57], "O52": [1.94, 1.26, 4.49], "O53": [9.3, 0.54, 0.46], "O54": [4.7, 2.93, 3.05], "O56": [4.58, 6.6, 2.0], "O59": [9.57, 8.2, 3.98], "O63": [7.13, 6.72, 0.91], "Sn68": [8.25, 5.0, 10.73], "Sn69": [9.62, 10.03, 4.98], "Sn71": [2.2, 0.32, 9.24], "Sn74": [10.3, 10.06, 1.54], "Sn75": [10.51, 4.48, 2.83], "Zn85": [5.15, 9.7, 5.6], "Zn86": [2.4, 8.76, 0.49], "Zn87": [6.85, 4.11, 3.36], "Zn92": [0.72, 7.57, 3.5], "Zn93": [10.74, 10.08, 8.82], "Zn94": [3.13, 3.44, 7.55], "Zn96": [11.11, 6.88, 0.64], "Zn97": [3.0, 0.93, 6.17], "Zn98": [4.99, 3.15, 1.2], "Zn99": [7.01, 5.34, 7.78], "Zn100": [5.91, 2.77, 9.12], "Zn102": [2.9, 5.51, 2.23], "Zn103": [2.84, 2.95, 3.79], "Zn105": [2.03, 3.71, 0.14], "O106": [1.22, 5.21, 1.26]}}]}